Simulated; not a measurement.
{"formula": "Y(OH)3", "space_group": "P6_3/m", "property": "relaxed structure and formation energy", "method": {"name": "r²SCAN", "program": "dft", "known_error": "On oxides and halides in our tests, it missed measured formation enthalpies by 0.07 eV per atom and volumes by 1% on average. Its competing phases and elements may have used any of our builds. Put on one zero, their energies agreed within 0.13 meV per atom in nine of ten, but about one magnetic run in fifty ended in another state."}, "notes": ["The hull is built from a list of measured and predicted phases of these elements, in the same method. Most of those were relaxed by a learned potential and then loosely by DFT, which in a few left the potential's cell as it was.", "In our tests the cohesive energies of 22 transition metals missed by 0.4 eV per atom on average, and a compound carries its elements' errors in proportion.", "The formation energy leaves out zero-point energy, which matters with so much hydrogen.", "The formation energy is relative to hcp Y (ferromagnetic in r²SCAN, unlike the real metal; the moments lower that metal by about 40 meV per Y atom), O₂ molecules and H₂ molecules.", "The gap in r²SCAN is typically 20 to 30% too narrow, by our tests."], "caution": "Some of these results are doubtful; see the notes after them.", "structure": {"cell": {"a": 6.28, "c": 3.532}, "sites": [["Y", "2c", "1/3", "2/3", 0.25], ["O", "6h", 0.396, 0.0846, 0.25], ["H", "6h", 0.2767, 0.1381, 0.25]], "relaxed_in": "r²SCAN", "before_relaxation": {"source": "a measured one from the Crystallography Open Database", "space_group": "P6_3/m", "cell": {"a": 6.261, "c": 3.544}, "sites": [["Y", "2c", "1/3", "2/3", 0.25], ["O", "6h", 0.3958, 0.0842, 0.25], ["H", "6h", 0.28, 0.11, 0.25]]}}, "values": {"formation_energy_eV_per_atom": -2.104, "energy_above_hull_meV_per_atom": 0, "cohesive_energy_eV_per_atom": 4.91, "band_gap_eV": 4.41, "gap_is_direct": true, "least_direct_gap_eV": 4.41, "density_g_per_cm3": 3.85, "volume_Å3_per_atom": 8.62, "magnetic_order": "none", "dimensions_of_bonding": 3, "is_polar": false, "nearest_neighbours_Å": {"O–H": 0.96, "Y–O": 2.41}, "neighbours": {"Y": "9 O (6 at 2.41 and 3 at 2.45 Å) [YO₉ tricapped trigonal prism]", "O": "1 H at 0.96 Å and 3 Y (2 at 2.41 and 1 at 2.45 Å)", "H": "1 O at 0.96 Å, facing 2 O at 2.33 Å (O–H···O 115°)"}, "shortest_distances_of_other_pairs_Å": {"Y–Y": 3.53}, "lowest_mixture_of_other_formulas": [{"formula": "YO(OH)", "space_group": "P2_1/m", "share_of_atoms": 0.571, "formation_energy_eV_per_atom": -2.865, "structure_is_from": "the Materials Project"}, {"formula": "H2O", "space_group": "Cmc2_1", "share_of_atoms": 0.429, "formation_energy_eV_per_atom": -1.045, "structure_is_from": "the Materials Project"}], "energy_above_that_mixture_meV_per_atom": -19}, "measured": ["Measured at an unlisted temperature: a = 6.261 Å and c = 3.544 Å (Beall et al., Journal of Inorganic and Nuclear Chemistry 39, 65, 1977; COD 4031388). The relaxed volume is 0.3% larger. In the measured cell, the relaxed fractional coordinates put every atom but H within 0.01 Å of its measured place, and every H within 0.19 Å. A measured place of H is often rough, above all where it was found with X-rays, which hardly see H and put it too near the atom that it is bonded to.", "Measured: density 3.9 g/cm³.", "Measured: density 3.81 g/cm³ (hexagonal).", "Measured: formation enthalpy -1435 kJ/mol (298 K).", "Measured: formation enthalpy -1431 kJ/mol (hexagonal).", "Measured: formation enthalpy -338 kcal/mol.", "Measured: volume 8.59 Å³/atom (diffraction)."], "notes_on_the_results": {"notes": ["DFT reaches this structure both by itself and after a learned potential has taken the relaxation's first steps. No distortion of lower symmetry was looked for, except any that an order of spins or orbitals brings, so the crystal may be unstable against one.", "Through its 9 O, Y shares faces with 2 Y, and edges with 6 Y.", "Learned potentials relaxed some other structures of this formula and put them higher, and DFT didn't calculate them, so one may still be lower. The nearest is in space group R-3, and is estimated to lie about 15 meV per atom higher.", "The relaxed crystal is itself among the listed phases, one from the Materials Project, and the Materials Project or the COD lists a sample in its space group.", "No moments survive from a start with parallel spins.", "The band gap is direct, at Γ."]}, "run_times": {"relaxation_and_ground_state": ["r²SCAN single point, 3 runs (14 atoms): from 6 s to 7 s (both of those: 112 k-points, spin-polarised) on 4 vCPUs (AMD EPYC), summing to 19 s.", "r²SCAN relaxation, 2 runs (14 atoms): 6 s (96 k-points, 7 steps) and 8 s (112 k-points, 6 steps) on 4 vCPUs (AMD EPYC).", "r²SCAN single point with band energies, 2 runs (14 atoms, 112 k-points): 6 s (bands at 3 k-points) and 9 s (bands at 91 k-points) on 4 vCPUs (AMD EPYC).", "Together these used 3.2 vCPU-minutes."]}}